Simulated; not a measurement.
{"formula": "Zn4Ga3", "space_group": "Immm", "property": "optical response and colour of a metal", "method": {"name": "r²SCAN", "program": "dft", "known_error": "In our tests on 21 metals, its reflectance near 633 nm missed the measured one by 4 percentage points in the median, but by 19 to 28 in copper, TiN and AuAl₂, and in an earlier test by 38 in VN."}, "notes": ["The spectrum is that of independent particles, without local fields or spin–orbit coupling. The free electrons' damping isn't calculated, but taken as 0.1 eV. The transitions between bands are smeared by 0.1 eV, and their lifetimes, which would smooth peaks and dips, are left out.", "A reflectance is a flat surface's at normal incidence, and the colour is that of its mirror reflection in daylight. They and ε are means over polarisations. The film is free-standing and has that mean ε, and the sunlight is AM1.5G. The sphere is far smaller than the wavelength, and a value for a range is a mean over photon energy. The dip is the lowest clear local minimum from 390 to 750 nm, and its place is only rough.", "The lowest plasmon is taken as the first energy at which ε₁ rises through zero with an ε₂ under 2, or under 5 if that zero is sharp. The strongest peak of energy loss can lie far higher. Over 8 eV ε₁ often grazes zero, so the plasmon can be many eV wide, and another zero could have counted. Its energy hasn't been tested against measurement."], "structure": {"cell": {"a": 2.783, "b": 3.95, "c": 19.884}, "sites": [["Zn", "4i", 0, 0, 0.2839], ["Zn", "4i", 0, 0, 0.4273], ["Ga", "2a", 0, 0, 0], ["Ga", "4i", 0, 0, 0.145]], "relaxed_in": "r²SCAN", "starting_structure": "a calculated one from the Alexandria database"}, "values": {"unscreened_plasma_energy_of_free_electrons_eV": 11.25, "least_unscreened_plasma_energy_over_polarisations_eV": 10.92, "polarisation_of_plasmon_and_onset": "none, as they are those of the mean ε", "lowest_plasmon_eV": 13.33, "interband_onset_eV": null, "reflectance_percent": {"450 nm": 88, "550 nm": 87, "633 nm": 86, "650 nm": 86}, "permittivity_at_633_nm": {"ε1": -43, "ε2": 24}, "dip_in_reflectance": {"wavelength_nm": 690, "reflectance_percent": 86}, "interband_ε2": {"0.5 eV": 84, "0.75 eV": 50, "1 eV": 40, "1.25 eV": 25, "1.5 eV": 26, "2 eV": 22, "3 eV": 8.1, "5 eV": 1.2}, "plasmonic_quality_−ε1/ε2_at_633_nm": 1.7, "colour_CIELAB": {"L*": 95, "a*": 0, "b*": -1, "C*": 1}, "sunlight_absorbed_by_an_opaque_piece_percent": 10, "daylight_through_a_10_nm_film_percent": 10, "width_of_hyperbolic_range_eV": 0.0, "absorption_of_a_small_sphere_in_water_um2_per_um3": {"400 to 700 nm": 3.7, "700 to 1350 nm": 0.93}, "mean_interband_ε2_from_800_to_2500_nm": 41}, "ground_state": {"method": "r²SCAN", "program": "dft", "energy_above_hull_meV_per_atom": 90, "magnetic_order": "none"}, "notes_on_the_results": {"notes": ["The free electrons' plasma energy is 11.25 eV (11.6 along a, 10.9 along b and 11.2 along c). With the transitions between bands, the lowest plasmon lies at 13.33 eV, where the mean ε₁ rises through zero and ε₂, with the free electrons' part, is 0.43.", "The mean ε₂ of the transitions between bands is already over 1 at 0.3 eV, the lowest energy that is looked at, so no onset is given. A clear window, in which it stays under 1 just above the plasmon, is looked for only where the plasmon lies under 5 eV.", "At 633 nm, by axis, ε is −50 + 20i along a, −30 + 33i along b and −49 + 20i along c. Depending on the polarisation, it reflects 90% along a, 79% along b and 90% along c, a contrast of 12 points by the unrounded values.", "The absorption of a small sphere of it in water has no strong, clear peak between 0.5 and 5 eV, but rises to 32 μm² per μm³ by 5 eV. The sphere's plasmon needs ε₁ near −3.5 and a small ε₂."]}, "run_times": {"this_property": ["r²SCAN single point with independent-particle optics (7 atoms, 640 k-points, 320-point k-mesh for the optics, 81 bands, k·p interpolation between the k-points): 2.2 min on 4 vCPUs (AMD EPYC)."]}}